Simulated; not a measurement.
{"formula": "AsSBr", "space_group": "P2_1/c", "property": "orbital make-up of the electronic states", "method": {"name": "r²SCAN+rVV10, with Löwdin's projections of the states", "program": "our DFT code", "known_error": "In our tests on 61 crystals, our DFT code and VASP agreed within 0.05 eV on a centre and 1 point on a share nine times in ten, but another choice of orbitals often changes a share by 10 to 60% of itself, and typically moves a centre by 0.1 eV, or by 0.3 for an early metal's d and 0.7 for a metal's p."}, "notes": ["Our DFT code projects the states on free atoms' orbitals, made orthogonal by Löwdin's method, and our own script averages over energy, so counts and shares are approximate.", "A shell's centre is the mean energy of the middle 80% of its filled states, over all its element's atoms, and its marks are the means around their 10% and 90% points. Its count includes its share of the bonds, so a formally empty shell has one too.", "Energies are from the valence-band top, and states are counted down to −17 eV. A shell may have gaps between its marks, so its centre is a mean and needn't be a level. Weight in a distant band can pull a mark far out, and the centre too.", "The shares of the highest filled and the lowest empty state are means over any states that are degenerate with them. Those within 0.3 eV can differ, since a flatter band nearby can outweigh that state.", "The rest of the states lies in shells that aren't named, such as most elements' outer s, or in no orbital, as between the atoms.", "These states are calculated without spin–orbit coupling, which would split Br 4p.", "The remaining notes are on the crystal's structure and ground state.", "The gap in r²SCAN+rVV10 is typically 20 to 30% too narrow, by our tests."], "caution": "The crystal's structure or ground state is in some doubt; see the notes after the results.", "structure": {"cell": {"a": 8.374, "b": 4.097, "c": 11.89, "beta": 130.19}, "sites": [["As", "4e", 0.2198, 0.3445, 0.3615], ["S", "4e", 0.0807, 0.539, 0.6808], ["Br", "4e", 0.3528, 0.4825, 0.079]], "relaxed_in": "r²SCAN+rVV10", "starting_structure": "a calculated one, made by putting other elements into a structure from the Materials Project or the Crystallography Open Database and relaxing it with the learned potential PET-OMat"}, "values": {"filled_shells": {"As 4s": {"electrons_per_atom": 1.8, "centre_eV": -9.85, "lower_mark_eV": -15.2, "upper_mark_eV": -1.8}, "As 4p": {"electrons_per_atom": 2.6, "centre_eV": null, "lower_mark_eV": null, "upper_mark_eV": -1.2}, "S 3p": {"electrons_per_atom": 4.3, "centre_eV": -2.48, "lower_mark_eV": null, "upper_mark_eV": -0.5}, "Br 4p": {"electrons_per_atom": 5.3, "centre_eV": -2.09, "lower_mark_eV": -4.4, "upper_mark_eV": -0.8}}, "shares_within_0.3_eV_of_the_valence_band_top_percent": {"S 3p": 54, "Br 4p": 26, "As 4p": 12, "As 4s": 6, "the rest": 2}, "shares_within_0.3_eV_of_the_conduction_band_bottom_percent": {"As 4p": 58, "Br 4p": 18, "S 3p": 9, "As 4s": 2, "the rest": 12}, "shares_of_the_highest_filled_state_percent": {"S 3p": 53, "Br 4p": 29, "As 4p": 11, "As 4s": 4, "the rest": 2}, "shares_of_the_lowest_empty_state_percent": {"As 4p": 53, "Br 4p": 15, "S 3p": 10, "As 4s": 4, "the rest": 18}}, "ground_state": {"method": "r²SCAN+rVV10", "program": "our DFT code", "energy_above_hull_meV_per_atom": 0, "magnetic_order": "none"}, "notes_on_the_results": {"notes": ["Part of As 4p lies far down, among the s bands, which pull its lower mark down to −12.2 eV, and can pull its centre too, which comes out at −4.26 eV, so neither is given as a value.", "Part of S 3p lies far down, among the s bands, which pull its lower mark down to −6.7 eV, so that isn't given as a value.", "The remaining notes are on the crystal's structure and ground state.", "The crystal's relaxation moved far from the starting structure."]}, "run_times": {"this_property": ["Our DFT code, r²SCAN+rVV10 single point with density of states (12 atoms, 54 k-points, 588-point k-mesh for the density of states): 14 s on 16 vCPUs (AMD EPYC)."]}}